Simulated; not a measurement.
{"formula": "AgSbO3", "space_group": "Fd-3m", "property": "the gap in a hybrid made for molecules, with unscreened exchange at long range", "method": {"name": "a long-range corrected hybrid, starting from the crystal as relaxed in r²SCAN", "program": "dft", "settings": {"hybrid": "LC-wPBE"}, "run_in": "LC-ωPBE", "as_run": ["The DFT code calculated the crystal as relaxed in r²SCAN, with no atom moved, in LC-ωPBE, which has no exact exchange at short range and 100% at long range, on PBE."], "in_general": "CAM-B3LYP (Yanai et al., 2004) and LC-ωPBE (Vydrov and Scuseria, 2006) lack a crystal's screening. Spin–orbit coupling and zero-point motion are left out. Allowing for those, in our tests CAM-B3LYP's gaps were 1 to 3 eV too wide in semiconductors and main-group oxides, and LC-ωPBE's 4 to 5, reaching 5 and 7 with partly filled d shells. CAM-B3LYP was within about 1 eV in alkali halides and alkaline-earth fluorides. The DFT code gives the levels and the moments. Our own scripts find the band edges, taking levels between the k-mesh's points from a like hybrid of shorter range."}, "notes": ["The DFT code calculated the crystal as relaxed in r²SCAN, with no atom moved, in LC-ωPBE, which has no exact exchange at short range and 100% at long range, on PBE."], "structure": {"origin_choice": 2, "cell": {"a": 10.285}, "sites": [["Ag", "16c", 0, 0, 0], ["Sb", "16d", 0.5, 0.5, 0.5], ["O", "48f", 0.4257, 0.125, 0.125]], "relaxed_in": "r²SCAN", "starting_structure": "a measured one from the Crystallography Open Database"}, "values": {"band_gap_by_LC-ωPBE_in_eV": 7.62}, "notes_on_the_results": {"notes": ["Band gap (LC-ωPBE): 7.62 eV, indirect, from L to Γ. The least direct gap is 7.64 eV, at Γ. r²SCAN's own gap is 0.95 eV, and direct."]}, "run_times": {"this_calculation": ["LC-ωPBE single point (20 atoms, 4×4×4 k-mesh): 63 s on 16 vCPUs (Intel Xeon).", "The DFT code, double-range-separated hybrid single point with band energies (20 atoms, 4×4×4 k-mesh, bands at 1 k-point): 89 s on 16 vCPUs (Intel Xeon).", "Together these used 41 vCPU-minutes."]}}